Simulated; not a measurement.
{"formula": "K3SmDy2S6", "space_group": "C2/m", "property": "Bader charges", "method": {"name": "r²SCAN+rVV10, with Bader's analysis of the density", "program": "our DFT code", "known_error": "In our tests on ten compounds of lanthanides with 4f in the core, our DFT code's charge on the lanthanide was 0.03 to 0.08 e higher than VASP's, and no other element's differed by more."}, "notes": ["A Bader charge is not an oxidation state: in a salt it's usually smaller, and in an alloy it also counts how the atoms share the space.", "Our own script averages the atoms' charges, and gives any maximum of the density on a bond between two like atoms of a non-metal or metalloid to those atoms.", "The remaining notes are on the crystal's structure and ground state.", "Sm and Dy are calculated as trivalent, with their 4f electrons held in the core, so those moments and levels are left out. Their PAW files are pslibrary's, regenerated with an added f projector that was set by agreement with VASP.", "Sm's empty 4f level may really lie below the conduction band, and narrow the gap.", "The gap in r²SCAN+rVV10 is usually too narrow, unless a real 4f level lies inside it."], "values": {"mean_charges_e": {"K": 0.8, "Sm": 1.95, "Dy": 1.97, "S": -1.38}, "mean_basin_volumes_Å3": {"K": 20.7, "Sm": 17.7, "Dy": 15.8, "S": 33.0}}, "structure": {"cell": {"a": 7.01, "b": 12.143, "c": 7.638, "beta": 107.83}, "sites": [["K", "2a", 0, 0, 0], ["K", "4g", 0, 0.3342, 0], ["Sm", "2d", 0, 0.5, 0.5], ["Dy", "4h", 0, 0.1668, 0.5], ["S", "4i", 0.2297, 0, 0.7054], ["S", "8j", 0.238, 0.3306, 0.7056]], "relaxed_in": "r²SCAN+rVV10", "starting_structure": "a calculated one from the Alexandria database"}, "ground_state": {"method": "r²SCAN+rVV10", "program": "our DFT code", "energy_above_hull_meV_per_atom": 1, "magnetic_order_without_4f_moments": "none"}, "run_times": {"this_property": ["Our DFT code, r²SCAN+rVV10 single point with Bader charges (12 atoms, 135 k-points): 15 s on 16 vCPUs (Intel Xeon)."]}}